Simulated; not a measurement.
{"fragment": "CHCHC", "formula": "C3H2", "face": "NiSi(111)", "about": "Part of a network of reactions for the thermal atomic layer deposition of NiSi on itself. The slab was cut from the crystal at rev-vdW-DF2's lattice (a = 5.156, b = 3.364, c = 5.600 Å), and is 8.2 Å thick, with its lowest 57% of atoms held and Ni and Si outermost. In rev-vdW-DF2 it had the lowest surface energy, by only 1 to 3%, of 39 endings of 9 low-index faces that aren't polar, each in its smallest cell, at chemical potentials midway between those of the film's equilibria with its two neighbouring solids. In rev-vdW-DF2's tests of this slab with Cl, CO and an adatom, a finer k-mesh than the energies' moved an energy of adsorption by up to 0.01 eV (0.8%), a wider cell (where the site was the same) by 0.009 eV (0.7%), and more held layers by 0.03 eV (2.3%), where the percentages are of those energies' mean size.", "method": "Plane-wave PAW DFT. rev-vdW-DF2 made the structures and vibrations, from starts that learned potentials proposed, and r²SCAN+rVV10, optB88-vdW and RPBE are single points on those structures. optB88-vdW is close kin to rev-vdW-DF2, so their agreement shows little, and RPBE has no dispersion, so it binds large fragments too weakly. A star marks what is adsorbed. Each fragment is alone in its cell on a clean face, where a film that grows is crowded and rough. Energies are electronic, with no zero-point energy unless they say so. The slab is Ni42Si48, with its lowest 51 atoms held, in a cell of 1.16 nm² by 25 Å, with a dipole correction. Its k-mesh is 2×2 shifted for structures and 3×3 shifted for energies, which are extrapolated from a Gaussian smearing of 0.2 eV. Each energy had a search for lower electronic states. rev-vdW-DF2's also tested for a magnet, and the other methods have spin only where it found one. Free molecules and solids were relaxed in rev-vdW-DF2 too, in cells and meshes of their own, and each method has one cutoff for them and the slab. Atoms count as bonded within 1.22 times the sum of their covalent radii plus 0.1 Å, and hollows of different stacking aren't told apart. Wavenumbers are with the slab held still, so by the reduced mass the stretch of a bond to one of its atoms is too low, by up to about half where that atom is much the lighter.", "search": "The learned potential PET-MAD relaxed 112 starts, which were made by docking it at random sites. It then tried 64 changes to the lowest. Another learned potential relaxed 144 more starts. DFT relaxed 5 of the proposed structures.", "known_errors": ["Against 9 binding energies of H, O and small molecules on Ru, Rh and Ir, derived from measurements, the mean absolute error was 0.33 eV (29% of the mean size) in rev-vdW-DF2, 0.49 (43%) in r²SCAN+rVV10, 0.33 (29%) in optB88-vdW and 0.29 (25%) in RPBE. In rev-vdW-DF2, all of them were too strong. RPBE's error is mostly that of NH₃ and two alkanes, which it binds too weakly or not at all. In rev-vdW-DF2, 7 differences between them of over 0.2 eV (0.61 on average) were 25% off, and 100% had the right sign. So rev-vdW-DF2 missed our pass mark (0.2 eV and 25%, with differences under 50% off and 85% right in sign). Trends between faces are barely tested. No measured case had a halogen, a precursor or a large ligand, or was on Mo or a compound.", "A random 75 early fragments were searched again, about three times as hard and from another seed. In rev-vdW-DF2 that found a state over 0.1 eV lower (3% of a mean formation energy) in 6 of them, by at most 0.8 eV. The larger ones among them had had about 50 to 65 starts on PET-MAD, where later ones have 112."], "first_starts_that_became_something_else_on_PET-MAD": {"cyclo[CCHCH]*": 11, "CHCC* + H*": 2}, "formation_energy_eV": {"reaction": "3 CH4(g) → CHCHC* + 5 H2(g)", "rev-vdW-DF2": 3.38, "r²SCAN+rVV10": 3.61, "optB88-vdW": 3.36, "RPBE": 4.32, "range": "0.96 eV, 26% of their mean size (0.25 eV without RPBE)", "signs": "agree"}, "in_rev-vdW-DF2": {"bonded": "C to 1 Ni and 2 Si; C to 1 Si", "bonds_to_the_slab_Å": {"C1–Si(s)": [1.85, 1.88], "C1–Ni(s)": [2.11], "C4–Si(s)": [1.86]}, "own_bonds_Å": {"C1–C2": 1.47, "C2–H3": 1.1, "C2–C4": 1.35, "C4–H5": 1.09}, "bader_charge_e": -2.18, "bader_charges_e": {"C1": -1.52, "C2": -0.01, "H3": 0.04, "C4": -0.73, "H5": 0.04}, "work_function_eV": {"clean": 4.92, "with_it": 4.69}, "d_band_centre_of_the_bonded_atoms_when_clean_eV": -2.19, "largest_move_of_a_slab_atom_Å": 0.35, "poses_and_their_eV_above_it_on_the_structures_mesh": [["C to 1 Ni and 2 Si; C to 1 Si", 0.0], ["C to 1 Ni and 2 Si; C to 1 Ni; C to 2 Si", 0.23], ["C to 1 Ni and 2 Si; C to 1 Si", 0.3], ["C to 1 Ni and 2 Si; C to 1 Ni; C to 1 Ni and 1 Si", 0.39], ["C to 2 Ni and 1 Si; C to 1 Ni; C to 2 Si", 0.67]], "structure_Å": "C1 0.00 0.00 0.39; C2 0.11 -0.73 1.65; H3 -0.32 -0.26 2.54; C4 0.73 -1.93 1.72; H5 0.85 -2.48 2.67; Ni(s) 0.55 -0.89 -1.45; Si(s) -1.59 0.08 -0.55; Si(s) 1.54 0.85 -0.25; Si(s) 1.37 -2.46 0.06"}, "run_times": ["a search for a fragment's poses with the learned potential PET-MAD (95 atoms): 647 s on 16 vCPUs (AMD EPYC).", "relaxations with a learned potential, and not DFT (95 atoms): 9 s on one shared H100.", "rev-vdW-DF2 relaxation of a slab, 6 runs (90 to 95 atoms): 40 to 140 s each on 16 vCPUs (AMD EPYC).", "rev-vdW-DF2 single point on a slab, with a search for lower electronic states, 3 runs (90 to 95 atoms): 27 to 488 s each on 16 vCPUs (AMD EPYC).", "r²SCAN+rVV10 single point on a slab, with a search for lower electronic states, 2 runs (90 to 95 atoms): 126 to 231 s each on 16 vCPUs (AMD EPYC).", "optB88-vdW single point on a slab, with a search for lower electronic states, 2 runs (90 to 95 atoms): 44 to 122 s each on 16 vCPUs (AMD EPYC).", "RPBE single point on a slab, with a search for lower electronic states, 2 runs (90 to 95 atoms): 29 to 56 s each on 16 vCPUs (AMD EPYC).", "rev-vdW-DF2 force constants of an adsorbate by finite differences in the DFT code (95 atoms): 664 s on 16 vCPUs (AMD EPYC)."]}